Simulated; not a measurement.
{"formula": "TiWB3", "space_group": "Cmcm", "property": "plasma frequency and Fermi velocity", "method": {"name": "r²SCAN", "program": "The DFT code and BoltzTraP2 26.3.1", "known_error": "In our tests on 28 metals, its plasma frequencies missed the measured ones by 13% in the median and were mostly too high, most of all in the magnets Fe and FeSn, at 1.7 and 2.6 times the measured."}, "notes": ["BoltzTraP2 interpolated the bands from 2530 irreducible k-points. The sums over the Fermi surface are at 300 K, without spin–orbit coupling. The plasma frequency is Drude's, unscreened. All electrons are taken to have one mean free path λ, which isn't calculated. Correlations that make electrons heavier are left out."], "structure": {"cell": {"a": 3.191, "b": 18.928, "c": 3.055}, "sites": [["Ti", "4c", 0, 0.0701, 0.25], ["W", "4c", 0, 0.7959, 0.25], ["B", "4c", 0, 0.3849, 0.25], ["B", "4c", 0, 0.4773, 0.25], ["B", "4c", 0, 0.6649, 0.25]], "relaxed_in": "r²SCAN", "starting_structure": "a calculated one, made by putting other elements into a structure from the Materials Project or the Crystallography Open Database and relaxing it with the learned potential PET-OMat"}, "values": {"plasma_frequency_eV": 4.91, "rms_fermi_velocity_1e5_m_per_s": 5.83, "resistivity_times_mean_free_path_1e-16_ohm_m2": 12.5, "lowest_plasma_frequency_eV": 4.66, "highest_plasma_frequency_eV": 5.06, "resistivity_times_mean_free_path_along_best_axis_1e-16_ohm_m2": 11.7, "resistivity_times_mean_free_path_along_worst_axis_1e-16_ohm_m2": 13.8}, "ground_state": {"method": "r²SCAN", "program": "dft", "energy_above_hull_meV_per_atom": 2, "magnetic_order": "none"}, "notes_on_the_results": {"notes": ["The plasma frequency is 5.06 eV along b, 5.01 along c and 4.66 along a, with a root mean square of 4.91. On their own k-mesh, these sums have 0.25 states per eV and atom at the Fermi level.", "The resistivity times λ is 11.7 × 10⁻¹⁶ Ω m² along b, 12.2 along c and 13.8 along a, with a harmonic mean of 12.5."]}, "run_times": {"this_property": ["r²SCAN single point with band energies (10 atoms, 528 k-points, bands at 148 k-points): 16 s on 4 vCPUs (AMD EPYC).", "r²SCAN single point with band energies, 7 runs (10 atoms, 528 k-points): from 8 s (bands at 320 k-points) to 16 s (bands at 1,265 k-points) on 16 vCPUs (AMD EPYC), summing to 81 s.", "BoltzTraP2, band interpolation and Boltzmann transport, 4 runs (10 atoms, 5 bands): from 7 s (148 irreducible k-points) to 35 s (2,530 irreducible k-points) on 4 vCPUs (Intel Xeon), summing to 58 s.", "Together these used 27 vCPU-minutes."]}}